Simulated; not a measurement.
{"formula": "TaNi4Zn5", "space_group": "P4/mmm", "property": "optical response and colour of a metal", "method": {"name": "r²SCAN", "program": "dft", "known_error": "In our tests on 21 metals, its reflectance near 633 nm missed the measured one by 4 percentage points in the median, but by 19 to 28 in copper, TiN and AuAl₂, and in an earlier test by 38 in VN."}, "notes": ["The spectrum is that of independent particles, without local fields or spin–orbit coupling. The free electrons' damping isn't calculated, but taken as 0.1 eV. The transitions between bands are smeared by 0.1 eV, and their lifetimes, which would smooth peaks and dips, are left out.", "A reflectance is a flat surface's at normal incidence, and the colour is that of its mirror reflection in daylight. They and ε are means over polarisations. The film is free-standing and has that mean ε, and the sunlight is AM1.5G. The sphere is far smaller than the wavelength, and a value for a range is a mean over photon energy.", "The lowest plasmon is taken as the first energy at which ε₁ rises through zero with an ε₂ under 2, or under 5 if that zero is sharp. The strongest peak of energy loss can lie far higher. Over 8 eV ε₁ often grazes zero, so the plasmon can be many eV wide, and another zero could have counted. Its energy hasn't been tested against measurement."], "structure": {"cell": {"a": 2.829, "c": 15.491}, "sites": [["Ta", "1a", 0, 0, 0], ["Ni", "2g", 0, 0, 0.2201], ["Ni", "2g", 0, 0, 0.4064], ["Zn", "1d", 0.5, 0.5, 0.5], ["Zn", "2h", 0.5, 0.5, 0.126], ["Zn", "2h", 0.5, 0.5, 0.3127]], "relaxed_in": "r²SCAN", "starting_structure": "a calculated one from the Alexandria database"}, "values": {"unscreened_plasma_energy_of_free_electrons_eV": 4.51, "least_unscreened_plasma_energy_over_polarisations_eV": 3.97, "polarisation_of_plasmon_and_onset": "across c", "lowest_plasmon_eV": 15.76, "interband_onset_eV": null, "reflectance_percent": {"450 nm": 41, "550 nm": 56, "633 nm": 61, "650 nm": 62}, "permittivity_at_633_nm": {"ε1": -7.5, "ε2": 15}, "interband_ε2": {"0.5 eV": 74, "0.75 eV": 62, "1 eV": 38, "1.25 eV": 29, "1.5 eV": 22, "2 eV": 14, "3 eV": 10, "5 eV": 8.2}, "plasmonic_quality_−ε1/ε2_at_633_nm": 0.49, "colour_CIELAB": {"L*": 79, "a*": 0, "b*": 15, "C*": 15}, "sunlight_absorbed_by_an_opaque_piece_percent": 37, "daylight_through_a_10_nm_film_percent": 34, "width_of_hyperbolic_range_eV": 0.0, "absorption_of_a_small_sphere_in_water_um2_per_um3": {"400 to 700 nm": 22, "700 to 1350 nm": 4.8}, "mean_interband_ε2_from_800_to_2500_nm": 42}, "ground_state": {"method": "r²SCAN", "program": "dft", "energy_above_hull_meV_per_atom": 57, "magnetic_order": "none"}, "notes_on_the_results": {"notes": ["The free electrons' plasma energy is 4.51 eV (4.8 across c and 4.0 along c). The plasmon is given for light polarised across c, where the crystal conducts best. That polarisation's ε₁ first rises through zero at 2.78 eV, but with an ε₂ of 9.8 that is too damped to count as a plasmon. The lowest zero that is sharp, or has little loss, is the plasmon at 15.76 eV.", "Up to 8 eV, the mean ε₂ of the transitions between bands has a local peak of 14 at 4.0 eV. For light polarised across c, the ε₂ of the transitions between bands is already over 1 at 0.3 eV, the lowest energy that is looked at, so no onset is given. A clear window, in which it stays under 1 just above the plasmon, is looked for only where the plasmon lies under 5 eV.", "Between 0.5 and 5 eV, a small sphere of it in water absorbs with its most prominent peak at 3.60 eV, where its cross-section for each volume is 34 μm² per μm³ and ε is −0.03 + 6.8i for the polarisation that absorbs most. By 5 eV that cross-section has risen further, to 63. The sphere's plasmon needs ε₁ near −3.5 and a small ε₂.", "From 3.96 eV to 5.00 eV, ε₁ is negative for one polarisation and positive for another, and that is the widest of several such stretches. But to count as hyperbolic it has to be larger in size than ε₂ in both, and no such range is 0.05 eV wide. Within that stretch it comes nearest at 4.16 eV, where ε is −3.7 + 12i across c and 2.3 + 8.0i along c."]}, "run_times": {"this_property": ["r²SCAN single point with independent-particle optics (10 atoms, 484 k-points, 242-point k-mesh for the optics, 142 bands, k·p interpolation between the k-points): 1.7 min on 4 vCPUs (AMD EPYC)."]}}